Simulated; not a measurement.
{"formula": "Fe2Ni7", "space_group": "P-62m", "property": "orbital make-up of the electronic states", "method": {"name": "r²SCAN, with Löwdin's projections of the states", "program": "our DFT code", "known_error": "In our tests on 61 crystals, our DFT code and VASP agreed within 0.05 eV on a centre and 1 point on a share nine times in ten, but another choice of orbitals often changes a share by 10 to 60% of itself, and typically moves a centre by 0.1 eV, or by 0.3 for an early metal's d and 0.7 for a metal's p."}, "notes": ["Our DFT code projects the states on free atoms' orbitals, made orthogonal by Löwdin's method, and our own script averages over energy, so counts and shares are approximate.", "A shell's centre is the mean energy of the middle 80% of its filled states, over all its element's atoms, and its marks are the means around their 10% and 90% points. Its count includes its share of the bonds, so a formally empty shell has one too.", "Energies are from the Fermi level, and states are counted down to −12 eV. A shell may have gaps between its marks, so its centre is a mean and needn't be a level. Weight in a distant band can pull a mark far out, and the centre too.", "Densities of states are of both spins, and are converged to about 5%, except beside narrow peaks and in dips. Those at the Fermi level are averaged over about 0.1 eV, so beside a steep edge they take in its tail.", "The rest of the states lies in shells that aren't named, such as most elements' outer s, or in no orbital, as between the atoms. Most metals' empty p shells aren't projected on, so their neighbours' counts and shares take in part of that weight.", "The remaining notes are on the crystal's structure and ground state.", "r²SCAN puts the magnetic metals Cr, Fe and Co too low in energy beside many of their compounds, so one that has been made can seem unstable, most of all where that element is among its competing phases.", "r²SCAN can give a metal moments that are too large, or that the real one lacks, and can choose the wrong order."], "caution": "The crystal's structure or ground state is in some doubt; see the notes after the results.", "values": {"filled_shells": {"Fe 3d": {"electrons_per_atom": 6.7, "centre_eV": -3.22, "lower_mark_eV": -5.2, "upper_mark_eV": -1.1}, "Ni 3d": {"electrons_per_atom": 8.8, "centre_eV": -2.25, "lower_mark_eV": -4.2, "upper_mark_eV": -0.8}}, "states_at_the_fermi_level_per_eV_per_atom": 0.8, "mean_states_per_eV_per_atom_in_ranges_from_the_fermi_level": {"−1.5 to 0 eV": 1.77, "−0.3 to 0 eV": 0.96, "0 to 0.3 eV": 0.7, "0 to 1.5 eV": 0.77}, "shares_at_the_fermi_level_percent": {"Ni 3d": 78, "Fe 3d": 11, "the rest": 12}, "states_at_the_fermi_level_per_eV_per_atom_of_its_element": {"Fe 3d": 0.38, "Ni 3d": 0.8}}, "structure": {"cell": {"a": 6.796, "c": 2.443}, "sites": [["Fe", "2c", "1/3", "2/3", 0], ["Ni", "1b", 0, 0, 0.5], ["Ni", "3f", 0.3059, 0, 0], ["Ni", "3g", 0.6418, 0, 0.5]], "relaxed_in": "r²SCAN", "starting_structure": "a calculated one from the Alexandria database"}, "ground_state": {"method": "r²SCAN", "program": "our DFT code", "energy_above_hull_meV_per_atom": 110, "magnetic_order": "ferromagnetic"}, "notes_on_the_results": {"notes": ["Within 1.5 eV of the Fermi level the density of states, per eV and atom and averaged over about 0.1 eV, is highest (3.64) at −1.15 eV. It stays above half of that from −2.18 to −0.93 eV, which reaches beyond those 1.5 eV. Within 1.5 eV of the Fermi level it is lowest (0.65) at +1.10 eV.", "The remaining notes are on the crystal's structure and ground state.", "Another structure of this formula, one from Alexandria in space group P-31m, lies 31 meV per atom below the crystal."]}, "run_times": {"this_property": ["Our DFT code, r²SCAN single point with density of states (9 atoms, 504 k-points, 3,267-point k-mesh for the density of states, spin-polarised): 67 s on 16 vCPUs (AMD EPYC)."]}}